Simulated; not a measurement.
{"formula": "MgCoP2O7", "space_group": "P2_1/c", "property": "altermagnetism and spin splitting", "method": {"name": "r²SCAN+U (U = 2.3 eV on Co)", "program": "dft", "known_error": "Its classing of a given order agreed with a second analysis for all 137 antiferromagnets in our tests, and r²SCAN overstated the largest splitting by 40% in the one metal that we set against photoemission (Yang et al., arXiv:2405.12575)."}, "notes": ["These values belong to the calculated collinear order, which may well not be the real one, and another order would have others.", "The remaining notes are on the crystal's structure and ground state.", "In our tests on oxides, the gap in r²SCAN with a U missed measured ones by 0.5 eV on average, and was about as often too wide as too narrow.", "r²SCAN+U can choose the wrong magnetic order, or give one to a crystal that really has none."], "caution": "Some of these results are doubtful; see the notes after them.", "structure": {"cell": {"a": 6.983, "b": 8.364, "c": 9.037, "beta": 113.47}, "sites": [["Mg", "4e", 0.194, 0.0586, 0.3186], ["Co", "4e", 0.2683, 0.0746, 0.8924], ["P", "4e", 0.0303, 0.7235, 0.9664], ["P", "4e", 0.4379, 0.7311, 0.2566], ["O", "4e", 0.0185, 0.0899, 0.6578], ["O", "4e", 0.0497, 0.6137, 0.3976], ["O", "4e", 0.123, 0.2297, 0.4515], ["O", "4e", 0.2499, 0.6678, 0.0969], ["O", "4e", 0.3795, 0.2372, 0.2959], ["O", "4e", 0.3799, 0.6113, 0.8053], ["O", "4e", 0.4728, 0.5987, 0.3813]], "relaxed_in": "r²SCAN+U (U = 2.3 eV on Co)", "starting_structure": "a calculated one from the Materials Project"}, "values": {"is_altermagnet": true, "largest_spin_moment_within_a_sphere_μB": 2.64, "wave_type": "d", "mean_splitting_in_the_top_1_eV_of_filled_states_eV": 0.014, "mean_splitting_in_the_bottom_1_eV_of_empty_states_eV": 0.002, "largest_splitting_in_those_filled_states_eV": 0.085, "is_clearly_below_other_sorts_of_order": false, "best_other_order_less_best_altermagnet_meV_per_magnetic_atom": -0.1}, "ground_state": {"method": "r²SCAN+U", "program": "dft", "energy_above_hull_meV_per_atom": 2, "magnetic_order": "antiferromagnetic"}, "notes_on_the_results": {"notes": ["In the calculated order, spins are parallel out to 5.02 Å, and opposed in all of the Co–Co pairs at 5.39 Å and in all at 5.52 Å. The real crystal's pattern can be another.", "It is an altermagnet, of d-wave type. No translation or inversion takes one spin's atoms to the other's, but a twofold screw rotation does. So the two spins' bands are split, with a sign that changes across two surfaces through Γ. Of the orders that were searched, the best that isn't an altermagnet lies within 0.5 meV per Co of it, which is too close to rank. That compares the best order of each sort on the structure and k-points of the search's rougher runs, and so leaves out what each gains by relaxing. An order that alternates from cell to cell is no altermagnet. For each of the 7 distinct ways to double the cell, the one that is most like this order was also run, with no atom moved from this order's own relaxed structure. The lowest of those, which alternates across the (100) planes, lies within 0.5 meV per Co of it, which is too close to rank. The energy that is given for the best other order counts the lowest of the doubled cells too.", "The splittings leave out spin–orbit coupling, and are between each band and the same band of the other spin at its k-point. A mean splitting is over a mesh of 251 k-points that is skewed to keep off the planes where symmetry allows no splitting. The largest splitting found in the top 1 eV of the filled states is 0.085 eV, between −0.77 and −0.69 eV from the valence top, at a point near k = (0.13, 0.33, 0.38). Bands are paired in order of energy, which understates a splitting where they cross. Here k is in the reciprocal axes of the conventional cell."]}, "run_times": {"this_property": ["r²SCAN+U single point with band energies (44 atoms, 72 k-points, bands at 125 k-points, spin-polarised): 1.8 min on 16 vCPUs (AMD EPYC).", "r²SCAN+U single point, 8 runs (spin-polarised): from 32 s (44 atoms, 48 k-points) to 1.7 min (88 atoms, 24 k-points) on 16 vCPUs, summing to 7.6 min.", "Together these used 2.5 vCPU-hours."]}}